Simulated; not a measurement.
{"property": "adsorption energy", "adsorbate": "Sn(NMe2)4", "adsorbate_name": "tetrakis(dimethylamido)tin", "adsorbate_formula": "C8H24N4Sn", "surface": "dried amorphous SiO₂, with strained, exposed Si and 1.4 free OH per nm²", "series": ["Adsorption of the compounds M(NMe2)4 on dried amorphous SiO₂, with strained, exposed Si and 1.4 free OH per nm², changing the central atom M", "Adsorption of Sn(NMe2)4 on amorphous SiO₂, changing how the surface is ended"], "definition": "The energy of the slab with one adsorbate, less those of the relaxed clean slab and the free adsorbate, so that a negative one means binding. It has no zero-point, thermal or spin–orbit term.", "method": "Plane-wave PAW DFT, with a dipole correction and Gaussian smearing of 0.01 eV, extrapolated to none. r²SCAN+rVV10 relaxed the slabs at a cutoff of 570 eV with the Γ point. rev-vdW-DF2, RPBE-D3, HSE06-D3 and ωB97M-V are self-consistent single points on those structures, at 510 eV (570 for ωB97M-V). D3 is the dftd3 library's, with zero damping for RPBE and Becke–Johnson damping for HSE06. The free adsorbate is in a box, at Γ, relaxed from a conformer that the learned potential OrbMol chose. The DFT code's cutoffs are the middle of a smooth edge, and its single points have its search for lower electronic states. The slab's runs have no spin, and that with the adsorbate was tested for a magnetic state.", "slab": "The slab was cut from a glass that the learned potential PET-MAD-S 1.6 quenched from the melt, and that r²SCAN+rVV10 relaxed to zero stress. Its lower part is held, and the cut bonds there are capped with H or OH. That potential chose which silanols to condense, and annealed the top, and r²SCAN+rVV10 then chose among several forms. Its cell has 58 O, 29 Si and 8 H, and one adsorbate on one side, which is 0.69 per nm².", "search": "The learned potential PET-MAD with D3 and another learned potential proposed poses from 240 starts and 48 further moves. DFT took a few steps in 10 trials, and went on to relax 3. The search was for the whole molecule, and didn't look for its reactions, whose products may lie much lower. Starts were put in contact, so a barrier may lie between the gas and a structure here.", "known_errors": "Against 14 measured energies of small molecules on hydroxylated silica, r²SCAN+rVV10 failed our check. It missed them by 0.51 eV on average (95% of their mean), mostly binding too strongly, and changes between like cases by 0.30 eV (326%). The other methods' errors in the energies were 83% in rev-vdW-DF2, 78% in RPBE-D3, 101% in HSE06-D3 and 93% in ωB97M-V. All but one of those cases set a powder against the best site of a small patch of glass, which has deep hollows and strained Si. They leave out additions across a Si–O bond, by a rule made after the first results. On quartz, the one crystal, r²SCAN+rVV10's error was 5%. None of those adsorbates had Sn. In 76 adsorptions of molecules on silicon and, less often, its oxide and nitride, mostly weak ones, the mean differences from our values corrected to CCSD(T) were 8% (0.05 eV) for r²SCAN+rVV10, 10% for rev-vdW-DF2, 12% for ωB97M-V, 15% for RPBE-D3 and 17% for HSE06-D3. In 70 random cases, two searches that were at least as thorough as this one differed by over 0.05 eV in five (by up to 1.2 eV, or about 50%), and in a sixth only one of them found a minimum with the molecule whole. So a lower structure is missed in a few per cent or more. In 25 cases, 1.3 to 2 times the area moved the energy by 0.02 eV on average (1%), and 0.19 at most. In 27 cases on nine crystalline faces, a slab half as thick again moved it by 0.01 eV on average (1%) and 0.08 at most, but on rutile TiO₂(110) the thickness moved it by up to 0.3 eV (12%). ", "notes": ["This is one patch of 1.5 nm² of one glass, whose sites differ from each other and from other patches'. It has strained small rings, and hollows about 5 Å deep. Its two silanols are a vicinal pair, with no hydrogen bond. One top Si is strongly flattened, and may be unusually reactive.", "The energies here count from a higher, metastable form."], "in_r²SCAN+rVV10": {"geometry": {"about": "A bond here is a distance within 0.4 Å of the sum of two covalent radii, or 0.3 Å with H.", "binding": "Its Sn is bonded to 1 O of the surface; 2 of its N are each bonded to 1 Si of the surface.", "bonds_to_the_surface": {"adsorbate Sn (which had bonds to 4 N) to surface O (which had bonds to 2 Si)": {"ang": [2.05], "bond_index_ICOBI": [0.48]}, "adsorbate N (which had bonds to 2 C and 1 Sn) to surface Si (which had bonds to 4 O)": {"ang": [1.84, 1.9], "bond_index_ICOBI": [0.61, 0.61]}}, "height_of_its_lowest_N_over_the_outermost_O_ang": 0.55, "its_most_changed_bonds_free_and_adsorbed_ang": {"Sn–N": [[2.033, 2.338], [2.033, 2.276], [2.033, 2.008], [2.033, 2.018]], "C–N": [[1.451, 1.486], [1.451, 1.485], [1.451, 1.483], [1.451, 1.477]], "C–H": [[1.102, 1.084], [1.102, 1.091], [1.102, 1.092], [1.091, 1.081]]}, "largest_move_in_the_slab_but_for_H_ang": {"O": 0.46}, "shortest_distance_to_its_periodic_images_ang": 5.09}, "parts_of_the_energy_eV": {"straining_the_slab": 3.3, "straining_the_adsorbate": 1.64, "between_its_periodic_images_without_the_slab": -0.01, "joining_the_two_in_those_shapes": -8.34}, "rVV10's_term_within_the_whole_eV": -0.74, "bader_charges_e": {"net_on_the_adsorbate's_atoms": -0.01, "at_its_closest_bonds_before_and_after": {"adsorbate Sn (which had bonds to 4 N)": [2.14, 2.22], "surface O (which had bonds to 2 Si)": [-1.66, -1.53], "adsorbate N (which had bonds to 2 C and 1 Sn)": [-1.23, -1.43], "surface Si (which had bonds to 4 O)": [3.31, 3.31]}}, "dipole_of_the_free_adsorbate_debye": 0.0, "shift_of_the_vacuum_level_on_adsorption_eV": -1.37, "structure": {"about": "In Å, from the slab's nearest atom, with z along the outward normal.", "cell_ang": [[12.048, 0.0, 0.0], [-0.184, 12.041, 0.0], [0.0, 0.0, 34.0]], "adsorbate": ["Sn -1.05 1.15 2.71", "C 0.69 3.47 3.54", "N -0.03 2.30 4.00", "C 0.55 1.71 5.19", "H 1.77 3.28 3.46", "H 0.56 4.31 4.23", "H 0.36 3.79 2.55", "H 0.05 0.77 5.44", "H 0.45 2.39 6.04", "H 1.62 1.49 5.06", "C -2.53 -1.51 3.26", "N -1.96 -0.29 3.81", "C -2.66 0.15 5.00", "H -2.05 -1.78 2.33", "H -3.60 -1.42 3.07", "H -2.38 -2.33 3.97", "H -3.74 0.22 4.85", "H -2.48 -0.56 5.82", "H -2.30 1.13 5.34", "C 1.85 0.70 1.88", "N 0.59 -0.08 1.74", "C 0.82 -1.45 2.27", "H 2.64 0.24 1.28", "H 1.70 1.72 1.52", "H 2.16 0.73 2.92", "H 1.75 -1.86 1.86", "H 0.01 -2.10 1.98", "H 0.89 -1.41 3.36", "C -4.13 2.02 2.56", "N -2.81 2.61 2.21", "C -2.71 3.88 2.96", "H -4.30 2.15 3.62", "H -4.18 0.97 2.31", "H -4.93 2.54 2.01", "H -1.73 4.33 2.87", "H -2.90 3.69 4.02", "H -3.44 4.60 2.59"], "nearest_atoms_of_the_slab": ["Si 0.00 0.00 0.00", "Si -2.22 2.54 0.40", "O -0.87 1.59 0.72", "O -3.30 1.13 0.24", "O -1.39 4.04 0.63", "O -1.52 -0.76 0.08", "O 1.01 -1.28 -0.53", "O 0.77 1.12 -0.97", "O -4.38 -1.30 0.45", "O 2.55 5.04 1.44", "O -2.24 6.51 0.94", "O 2.89 -4.41 0.92", "O 0.34 6.11 0.65", "Si -1.15 5.56 0.19", "Si -3.13 -0.40 -0.20", "H 3.47 5.16 1.69", "O 3.14 -0.41 -1.95", "O -2.58 2.94 -1.18", "O 3.17 -2.86 -1.10", "H -2.66 7.18 0.39", "Si 2.17 -1.67 -1.60", "Si 4.04 -3.74 -0.07", "Si 1.93 6.21 0.49", "O 5.25 -2.75 0.46"]}}, "orbital_levels_from_the_vacuum_eV": {"about": "A thin slab's edges differ from a thick crystal's, and may be those of either face. An empty level within 1.2 eV of the vacuum is left out.", "r²SCAN+rVV10": {"clean_slab_over_the_whole_zone": {"highest_filled": -8.0, "lowest_empty": -2.19}, "free_adsorbate": {"highest_filled": -4.72}, "with_the_adsorbate_on_the_mesh": {"highest_filled": -5.0, "lowest_empty": -1.55, "shares_of_those_on_the_adsorbate": [0.99, 0.82]}}, "HSE06": {"clean_slab_over_the_whole_zone": {"highest_filled": -8.93, "lowest_empty": -2.01}, "free_adsorbate": {"highest_filled": -5.41}, "with_the_adsorbate_on_the_mesh": {"highest_filled": -5.69, "shares_of_those_on_the_adsorbate": [0.99]}}}, "runs_below": "They are those on the slab with its adsorbate, and any that ran out of memory. The references' had like inputs, and are left out with their warnings. The first steps were stopped after six on purpose, which the DFT code can call a failure.", "run_times": ["run in the DFT code that needed more memory, 4 runs: 44 to 1,273 s each on 8 vCPUs (AMD EPYC, Intel Xeon).", "relaxations with a learned potential, and not DFT (132 atoms): 66 s on one shared H100.", "search for poses with the learned potential PET-MAD-S 1.6.0 and D3 (132 atoms): 2,718 s on 16 vCPUs (AMD EPYC).", "r²SCAN+rVV10 first steps from several poses in the DFT code, 3 runs (132 atoms): 316 to 488 s each on 8 vCPUs (AMD EPYC, Intel Xeon).", "r²SCAN+rVV10 relaxation, 3 runs (132 atoms): 95 to 304 s each on 8 vCPUs (AMD EPYC).", "r²SCAN+rVV10 single point, 2 runs (132 atoms): 181 to 217 s each on 16 vCPUs (Intel Xeon).", "rev-vdW-DF2 and RPBE single points (132 atoms): 46 s on 8 vCPUs (AMD EPYC).", "HSE06 single point (132 atoms): 300 s on 8 vCPUs (AMD EPYC).", "ωB97M-V single point (132 atoms): 1,412 s on 16 vCPUs (Intel Xeon)."]}